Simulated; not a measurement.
{"title": "COF₂ breaking the Si–N back bond of (*N)₂SiF₂, on β-Si₃N₄(0001) with 6.0 NH₂ and 6.0 NH per nm² (after 1 HF)", "sort": "cleavage of a back bond", "process": "chemical etching, by neutral molecules or atoms in a vacuum, with no ions, light or solvent", "equation": "(*N)₂SiF₂ + COF₂(g) → (*N)SiF₃ + *N(COF)", "notation": "A star marks an atom that is bound to the rest of the solid, a dot a dangling bond, and (g) one molecule or atom in the gas.", "surface": "β-Si₃N₄(0001) with 6.0 NH₂ and 6.0 NH per nm². On the reacting Si atom, F took the place of NH₂. The surface had already been through (*N)₂(*NH)SiF + HF(g) → (*N)₂SiF₂···*NH₂. Each earlier step gave the lowest such product that a search found, whatever its barrier. The reacting atom also has a dative bond to *NH₂, which the step's equation leaves out.", "molecules": ["COF₂, carbonyl fluoride"], "series": [{"series": "A molecule breaks one of a surface atom's bonds (the proton's relay: none; the surface: β-Si₃N₄(0001) with 6.0 NH₂ and 6.0 NH per nm²; the site: 1; the bond: to *N (a back bond); the atom's end groups: F₂; the atom's bonds to the solid: 2; the earlier steps: 1 × HF)", "what_changes": "the etchant", "here": "COF₂"}, {"series": "A molecule breaks one of a surface atom's bonds (the etchant: COF₂; the proton's relay: none; the atom's end groups: F₂; the atom's bonds to the solid: 2; the earlier steps: 1 × HF; the kind of bond: one to the solid)", "what_changes": "the surface and its site", "here": "β-Si₃N₄(0001) with 6.0 NH₂ and 6.0 NH per nm²; site 1; (*N)₂SiF₂; bond to *N (a back bond)"}, {"series": "A molecule breaks one of a surface atom's bonds (the etchant: COF₂; the proton's relay: none; the surface: β-Si₃N₄(0001) with 6.0 NH₂ and 6.0 NH per nm²; the site: 1; the atom's end groups at first: F; the kind of bond: one to the solid; the earlier steps' gas: HF)", "what_changes": "the number of earlier steps on that atom", "here": "1, (*N)₂SiF₂, bond to *N (a back bond)"}], "method": {"slab": "The slab was cut from the bulk crystal, with five atomic planes. Its lowest layers are held at the bulk's places, and their cut bonds are capped with H. Its top was annealed with the learned potential PET-MAD-S 1.6, and r²SCAN+rVV10 then chose among several forms. For this record DFT relaxed all but the 60 held atoms of the slab's 159 (Si₄₅N₆₈H₄₄F₂), in a periodic cell of 13.16 by 13.16 Å at 120° (1.50 nm²) that is 25 Å high. The cell's sides and the held atoms' places were set beforehand, with our DFT code, another plane-wave PAW code.", "dft": "Plane-wave PAW DFT in VASP 6.6.1, with a cutoff of 500 eV, the Γ point alone, Gaussian smearing of 0.01 eV and a dipole correction. Each gas is one molecule in a box, at the same cutoff. The PAW datasets are VASP's C_GW_new, F_GW_new, H_GW, N_GW_new, O_GW_new and Si, whose projectors are applied in real space on slabs. Structures were converged on r²SCAN+rVV10's own forces, to 0.03 eV/Å unless a doubt says otherwise, by our optimiser, in which a learned potential only chooses the next point. Each energy is then a single point from a fresh start, with its total moment held at a whole number. Where a closed shell on a slab had orbitals that polarise easily, or a narrow gap, a start with opposed moments was tried too, and a triplet if that won, if the gap was narrow or, in r²SCAN+rVV10, if one atom had filled and empty levels close together. A molecule with a small gap was tried at other total moments. Other methods began from r²SCAN+rVV10's moments, and on a slab kept an open shell's total. The lowest state is given, and that search can miss a lower one. The values in HSE06-D3(BJ), rev-vdW-DF2 and RPBE are such single points on r²SCAN+rVV10's structures, and not those methods' own minima or saddles. RPBE has no dispersion term, so can put a state that dispersion binds, as it does a large adsorbed molecule, far too high. Short launches in RPBE start each run, seed its spins, and print the charges of r²SCAN+rVV10's orbitals, which they then hold still. Their energies and forces, of which VASP can warn, aren't used. HSE06's exact exchange is on VASP's coarser grid (PRECFOCK = Fast), which by an estimate puts about 1% of such cases off by 0.02 to 0.05 eV, or over 10% of a small value.", "search": "Paths were searched with the potential PET-MAD (PET-MAD-S 1.6, learned from r²SCAN without spin), with D3(BJ) added. From 2 choices of reacting atoms it relaxed 170 poses with the bonds half made, tried to climb from 20 of them to saddles, and drove the bonds from 16 other starts, and found 7 paths, repeats included. 4 of the lowest paths were then tried in DFT. The record gives one that runs downhill from the gas if there is one, and otherwise the lowest, preferring those without side reactions. Each saddle has a negative curvature in DFT, and was followed down on both sides. A lower path, or another reaction altogether, may exist. Any barrier between the gas and the path's start wasn't searched for in DFT. Beside those counts, a second search from 33 new starts, with another learned potential, offered DFT two further paths. The lowest product was also sought by a second search, from new starts.", "zero_point_terms": "They are harmonic, from the vibrations of 14 atoms at and around the reacting bonds, with all the others held. DFT's are from central differences of 0.03 Å, which soften the turning of an X–H, so that a free H₂'s or HF's reads up to about 200i cm⁻¹. "}, "known_errors": ["Where 17 saddles from the same search were set against experiments, mostly for small molecules on silicon and metals, r²SCAN+rVV10's energy from the gas was off by 0.38 eV on average (70% of their mean size), and too low in 16. Against seven measured activation energies of eliminations from silanes, halodisilanes and germanes in the gas, r²SCAN+rVV10 with zero-point terms was off by 0.18 eV on average (8%), and missed our mark on the changes between like reactions (0.28 eV off, or about 100% of their mean size). On those molecules ωB97M-V (7%) and CCSD(T) (5%) met our marks. The highest step of one atom's removal didn't predict the measured activation energies of eight whole etches of Si and SiO₂, and missed our mark. Three of those, all by halogens or their atoms, had a stage for which no path to a stable product was found, and the other five were off by 0.8 eV on average (about 80%). These checks, and any counts of repeated searches, are from calculations in our DFT code, another code. The quickest 26 of 28 steps that were searched afresh in both codes had the same sort of outcome, though in one a search found only a part of the path. Their r²SCAN+rVV10 barriers and other energies differed by a mean 0.018 eV (under 2%), and by at most 0.05 eV but for two reaction energies (0.13 and 0.28 eV), whose searches probably found different products. The other 2 weren't compared.", "In a random 44 steps with a whole barrier, a harder search from another seed moved that by a mean 0.04 eV (3%), and lowered no highest saddle by over 0.05 eV, but in two it found only a barrier 0.3 or 0.5 eV (5 or 48%) higher. Of eight with a partial or stray path, it lowered one by 1.05 eV (75% of those barriers' mean). Of 11 with no barrier, it gave a saddle in one. ", "Energies are electronic ones, extrapolated to no smearing, with no zero-point, thermal or entropy terms and no spin–orbit coupling. They hold for this slab and coverage, and the slab's size wasn't varied for this case.", "A surface that earlier steps prepared may not be in its lowest form. "], "doubts": ["The crystal's own narrow channels run straight through the slab, to its held back."], "reacting_bonds": {"mechanism_searched": "The reacting Si atom gains F, and the N atom from which it parts gains COF.", "site_and_mechanism": "directly", "bonds_to_form": ["Si85–F162", "N94–C160"], "bonds_to_break": ["F162–C160", "Si85–N94"]}, "outcome": "One saddle was found on the path.", "values": [{"quantity": "barrier", "definition": "The energy of the saddle less that of the adsorbed complex. The path itself starts 0.08 eV above the latter, and no barrier between those two was calculated.", "eV": {"r²SCAN+rVV10": 1.14, "HSE06-D3(BJ)": 1.42, "rev-vdW-DF2": 1.14, "RPBE": 1.91}, "agreement": "The slab's 3 methods with dispersion span 0.28 eV, or 25% of r²SCAN+rVV10's value.", "zero_point_term_to_add_eV": {"r²SCAN+rVV10": -0.04}}, {"quantity": "saddle's energy from the gas", "definition": "The energy of the saddle less that of the reactants apart. It's negative where the saddle lies below the gas's level.", "eV": {"r²SCAN+rVV10": 0.66, "HSE06-D3(BJ)": 1.03, "rev-vdW-DF2": 0.74, "RPBE": 1.9}, "agreement": "The slab's 3 methods with dispersion agree on the sign, and span 0.37 eV, or 56% of r²SCAN+rVV10's value. RPBE, without dispersion, has the same sign as r²SCAN+rVV10.", "zero_point_term_to_add_eV": {"r²SCAN+rVV10": -0.01}}, {"quantity": "reverse barrier", "definition": "The energy of the saddle less that of the path's end.", "eV": {"r²SCAN+rVV10": 0.85, "HSE06-D3(BJ)": 0.88, "rev-vdW-DF2": 0.69, "RPBE": 0.61}, "agreement": "The slab's 3 methods with dispersion span 0.19 eV, or 22% of r²SCAN+rVV10's value.", "zero_point_term_to_add_eV": {"r²SCAN+rVV10": -0.05}}, {"quantity": "adsorption energy", "definition": "The energy of the adsorbed complex less that of the reactants apart. It's negative where the gas binds, before it reacts. Only places near the reacting sites were searched.", "eV": {"r²SCAN+rVV10": -0.48, "HSE06-D3(BJ)": -0.4, "rev-vdW-DF2": -0.4, "RPBE": -0.01}, "agreement": "The slab's 3 methods with dispersion agree on the sign, and span 0.08 eV, or 17% of r²SCAN+rVV10's value.", "zero_point_term_to_add_eV": {"r²SCAN+rVV10": 0.03}}, {"quantity": "reaction energy", "definition": "The energy of the path's end less that of the reactants apart. It's negative where the step releases energy. The product is the minimum in which this path ends, and may not be the lowest.", "eV": {"r²SCAN+rVV10": -0.19, "HSE06-D3(BJ)": 0.14, "rev-vdW-DF2": 0.04, "RPBE": 1.29}, "agreement": "The slab's 3 methods with dispersion disagree on the sign, and span 0.33 eV, or 174% of r²SCAN+rVV10's value. RPBE, without dispersion, has the opposite sign to r²SCAN+rVV10.", "zero_point_term_to_add_eV": {"r²SCAN+rVV10": 0.05}}, {"quantity": "reaction energy to the lowest product found", "definition": "The same equation's energy, to the lowest product of a separate search over sites and conformers, which a learned potential proposed and DFT relaxed. No path to that product was calculated. This case's series take this value. Its route or site: directly. In it Si85 is bonded to F158, F157, F162, N79, N99 and N103; N94 is bonded to C160, Si91 and Si88; C160 is bonded to O161, N94 and F163; F162 is bonded to Si85. The lowest product also has Si85–N103 formed, which its energy includes.", "eV": {"r²SCAN+rVV10": -0.95, "HSE06-D3(BJ)": -0.64, "rev-vdW-DF2": -0.72, "RPBE": 0.72}, "agreement": "The slab's 3 methods with dispersion agree on the sign, and span 0.31 eV, or 33% of r²SCAN+rVV10's value. RPBE, without dispersion, has the opposite sign to r²SCAN+rVV10."}], "rate_constants": {"about": "log₁₀ of rates in s⁻¹ over one saddle at one site, by harmonic transition-state theory. Each takes its method's energies, and r²SCAN+rVV10's quantum vibrations of the atoms that the zero-point terms cover, with those under 50 cm⁻¹ raised to that. The spread is that of the methods with dispersion. It isn't the whole error, since tunnelling, other paths, anharmonic motion and the other atoms' entropy are left out. None is given where a barrier is too low for the theory, or from a molecule that the method binds by under 3kT. They haven't been checked against measurements, and aren't rates of growth or etching.", "tables": [{"of": "From the gas over the saddle. It's for a free site and an ideal gas at 1 Torr, and holds while adsorbed molecules mostly desorb again. None is given where they would mostly fill the site.", "rates": [{"celsius": 25, "log10_per_second": {"r²SCAN+rVV10": -11.5, "HSE06-D3(BJ)": -17.7, "rev-vdW-DF2": -12.8, "RPBE": -32.5}, "spread_in_decades": 6.2}, {"celsius": 250, "log10_per_second": {"r²SCAN+rVV10": -6.6, "HSE06-D3(BJ)": -10.2, "rev-vdW-DF2": -7.4, "RPBE": -18.6}, "spread_in_decades": 3.6}, {"celsius": 600, "log10_per_second": {"r²SCAN+rVV10": -3.8, "HSE06-D3(BJ)": -5.9, "rev-vdW-DF2": -4.2, "RPBE": -11.0}, "spread_in_decades": 2.1}]}, {"of": "From the adsorbed complex over the saddle. The molecule can desorb instead, so this doesn't rank gases by how readily they react.", "rates": [{"celsius": 25, "log10_per_second": {"r²SCAN+rVV10": -7.7, "HSE06-D3(BJ)": -12.5, "rev-vdW-DF2": -7.7, "RPBE": null}, "spread_in_decades": 4.8}, {"celsius": 250, "log10_per_second": {"r²SCAN+rVV10": 0.2, "HSE06-D3(BJ)": -2.5, "rev-vdW-DF2": 0.2, "RPBE": null}, "spread_in_decades": 2.7}, {"celsius": 600, "log10_per_second": {"r²SCAN+rVV10": 4.5, "HSE06-D3(BJ)": 2.8, "rev-vdW-DF2": 4.5, "RPBE": null}, "spread_in_decades": 1.7}]}, {"of": "Backwards from the path's end over the saddle.", "rates": [{"celsius": 25, "log10_per_second": {"r²SCAN+rVV10": -0.9, "HSE06-D3(BJ)": -1.5, "rev-vdW-DF2": 1.8, "RPBE": 3.2}, "spread_in_decades": 3.3}, {"celsius": 250, "log10_per_second": {"r²SCAN+rVV10": 5.0, "HSE06-D3(BJ)": 4.6, "rev-vdW-DF2": 6.5, "RPBE": 7.3}, "spread_in_decades": 1.9}, {"celsius": 600, "log10_per_second": {"r²SCAN+rVV10": 8.1, "HSE06-D3(BJ)": 7.9, "rev-vdW-DF2": 9.0, "RPBE": 9.5}, "spread_in_decades": 1.1}]}]}, "states": {"about": "All of these are r²SCAN+rVV10's, unless a key names another method. An atom's number is its place in the cell, and a bonded neighbour is any atom within about 1.3 times the sum of the covalent radii, which at a saddle can be a mere contact. Energies count from the surface before the step, with any arriving gas far away. An imaginary wavenumber is from DFT's curvature along a direction that the optimiser's model gave, so its size is roughly a lower limit. Stiff vibrations are the harmonic ones above 1300 cm⁻¹, of the atoms around the reacting bonds alone. A slab's gap and edges are those of the whole thin slab at its k-points, surface states and underside included, so they aren't the material's own. Where a molecule has no bound empty level, its LUMO is a state of its box. The dipole is the whole cell's, and is positive where its positive end is on top. Bader's charges are from VASP's smooth valence density, in basins that critic2 found, and in tests lay up to 0.23 e from those of our DFT code (about 6% of Si's, and 10% of H's). ", "in_order": [{"state": "the surface before the step", "is": "a minimum", "lengths_Å": {"Si85–N94": 1.73}, "stiff_vibrations_per_cm": [1308, 1619, 2895, 3109], "bonded_neighbours_Å": {"Si85": "F157 1.67, F158 1.70, N94 1.73, N79 1.83, N99 1.89", "N94": "Si91 1.73, Si85 1.73, Si88 1.73"}, "bader_charges_e": {"Si85": 3.18, "N94": -2.31}, "gap_eV": {"r²SCAN+rVV10": 3.86, "HSE06-D3(BJ)": 4.39}, "band_edges_from_the_vacuum_eV": {"r²SCAN+rVV10": {"highest_filled": -4.59, "lowest_empty": -0.72}, "HSE06-D3(BJ)": {"highest_filled": -5.19, "lowest_empty": -0.8}}, "dipole_e_Å": 0.46}, {"state": "the arriving gas", "is": "a molecule of COF₂", "lengths_Å": {"F162–C160": 1.32}, "stiff_vibrations_per_cm": [1967], "bonded_neighbours_Å": {"C160": "O161 1.17, F162 1.32, F163 1.32", "F162": "C160 1.32"}, "bader_charges_e": {"C160": 2.46, "F162": -0.65}, "homo_lumo_gap_eV": {"r²SCAN+rVV10": 7.49, "HSE06-D3(BJ)": 9.05}}, {"state": "the adsorbed complex", "is": "a minimum off the path, the lowest that was found with the gas whole, which may lie at another site", "energy_eV": -0.48, "lengths_Å": {"F162–C160": 1.31, "C160–F158": 2.45, "O161–H154": 2.29}, "stiff_vibrations_per_cm": [1320, 1620, 1930, 2834, 3073], "bonded_neighbours_Å": {"H154": "N148 1.01", "F158": "Si85 1.73", "C160": "O161 1.18, F162 1.31, F163 1.31", "O161": "C160 1.18", "F162": "C160 1.31"}, "bader_charges_e": {"H154": 0.47, "F158": -0.86, "C160": 2.48, "O161": -1.2, "F162": -0.65, "sum over the atoms from the gas": -0.02}, "gap_eV": {"r²SCAN+rVV10": 3.78, "HSE06-D3(BJ)": 4.37}, "dipole_e_Å": 0.43}, {"state": "the path's start", "is": "a minimum", "energy_eV": -0.4, "lengths_Å": {"Si85–F162": 3.87, "N94–C160": 3.83, "F162–C160": 1.31, "Si85–N94": 1.76}}, {"state": "the saddle", "is": "a saddle", "energy_eV": 0.66, "lengths_Å": {"Si85–F162": 2.44, "N94–C160": 1.79, "F162–C160": 1.43, "Si85–N94": 1.99}, "angles_deg": {"C160–F162–Si85": 92, "N94–Si85–F162": 65, "F162–C160–N94": 96, "Si85–N94–C160": 99}, "stiff_vibrations_per_cm": [1650, 1654, 2966, 3027], "bonded_neighbours_Å": {"Si85": "F157 1.65, F158 1.68, N79 1.75, N99 1.87, N94 1.99", "N94": "C160 1.79, Si88 1.86, Si91 1.86, Si85 1.99", "C160": "O161 1.21, F163 1.38, F162 1.43, N94 1.79", "F162": "C160 1.43"}, "bader_charges_e": {"Si85": 3.16, "N94": -1.91, "C160": 2.14, "F162": -0.66, "sum over the atoms from the gas": -0.47}, "gap_eV": {"r²SCAN+rVV10": 4.36, "HSE06-D3(BJ)": 4.89}, "dipole_e_Å": -0.14}, {"state": "the path's end", "is": "a minimum", "energy_eV": -0.19, "lengths_Å": {"Si85–F162": 1.69, "N94–C160": 1.38, "F162–C160": 2.43, "Si85–N94": 2.86}, "stiff_vibrations_per_cm": [1311, 1612, 1807, 2915, 3247], "bonded_neighbours_Å": {"Si85": "F158 1.62, F157 1.64, F162 1.69, N79 1.83, N99 1.85", "N94": "C160 1.38, Si91 1.83, Si88 1.84", "C160": "O161 1.20, N94 1.38, F163 1.38", "F162": "Si85 1.69"}, "bader_charges_e": {"Si85": 3.21, "N94": -1.82, "C160": 2.09, "F162": -0.85, "sum over the atoms from the gas": -0.64}, "gap_eV": {"r²SCAN+rVV10": 4.27, "HSE06-D3(BJ)": 4.78}, "dipole_e_Å": -0.01}]}, "structures": {"about": "Positions in Å of the reacting groups and the atoms that hold them, with the vacuum along +z. The minima and saddles are r²SCAN+rVV10's. The slab is periodic in its plane, so two bonded atoms may be printed a cell apart.", "the path's start": "N79 1.89 1.35 11.61; Si85 1.59 2.04 13.21; Si88 3.89 4.02 13.02; Si91 1.18 5.11 13.02; N94 2.18 3.70 13.22; N99 -0.24 2.55 12.93; F157 2.93 1.36 14.01; F158 0.81 1.17 14.44; C160 2.98 1.88 16.50; O161 2.41 2.91 16.51; F162 2.47 0.70 16.73; F163 4.29 1.73 16.33", "the saddle": "N79 1.89 1.35 11.60; Si85 1.44 1.87 13.21; Si88 3.93 4.04 13.07; Si91 1.12 5.17 13.07; N94 2.16 3.70 13.53; N99 -0.26 2.60 13.00; F157 2.71 1.23 14.05; F158 0.55 0.62 13.90; C160 2.17 3.67 15.32; O161 2.08 4.74 15.88; F162 1.08 2.75 15.46; F163 3.27 2.91 15.64", "the path's end": "N79 1.81 1.29 11.65; Si85 1.16 1.42 13.36; Si88 4.04 4.07 13.09; Si91 1.14 5.30 13.11; N94 2.30 4.02 13.70; N99 -0.29 2.50 12.95; F157 2.61 0.95 13.99; F158 0.20 0.13 13.48; C160 2.37 3.83 15.06; O161 1.84 4.37 15.99; F162 0.82 1.96 14.92; F163 3.33 2.90 15.39"}, "run_times": ["r²SCAN+rVV10 relaxation in VASP, with the learned potential PET-MAD choosing the steps (157 atoms): 914 s on 16 vCPUs (AMD EPYC).", "r²SCAN+rVV10 single point in VASP, after a rough start in RPBE, 16 runs (157 to 163 atoms): 289 to 4,466 s each on 32 vCPUs (AMD EPYC, Intel Xeon).", "search for the lowest product with the learned potential PET-MAD and D3(BJ), 4 runs (159 to 163 atoms): 590 to 1,002 s each on 16 vCPUs (AMD EPYC).", "r²SCAN+rVV10 relaxation in VASP, with the learned potential PET-MAD choosing the steps, 12 runs (157 to 163 atoms): 312 to 1,062 s each on 32 vCPUs (AMD EPYC, Intel Xeon).", "r²SCAN+rVV10 relaxation of a molecule in VASP, with the learned potential PET-MAD choosing the steps, 2 runs (2 to 4 atoms): 112 to 619 s each on 8 vCPUs (AMD EPYC).", "r²SCAN+rVV10 single point of a molecule in VASP, after a rough start in RPBE, 2 runs (2 to 4 atoms): 80 to 94 s each on 8 vCPUs (AMD EPYC).", "relaxations with the learned potential PET-MAD and D3(BJ) (159 atoms): 1,210 s on 8 vCPUs (AMD EPYC).", "search for the step's paths with the learned potential PET-MAD and D3(BJ) (163 atoms): 5,826 s on 16 vCPUs (AMD EPYC).", "starts for a second search with the learned potential PET-MAD and D3(BJ) (163 atoms): 442 s on 8 vCPUs (Intel Xeon).", "searches for saddles and their ends with a learned potential, and not DFT (163 atoms): 242 s on one shared H100.", "single points on a second search's paths with the learned potential PET-MAD and D3(BJ) (163 atoms): 168 s on 4 vCPUs (AMD EPYC).", "r²SCAN+rVV10 search for saddles and their ends in VASP, with the learned potential PET-MAD choosing the steps (163 atoms): 8,485 s on 32 vCPUs (AMD EPYC).", "first guesses at the step's saddles with the learned potential PET-MAD and D3(BJ) (163 atoms): 644 s on 16 vCPUs (AMD EPYC).", "relaxations with a learned potential, and not DFT (163 atoms): 68 s on one shared H100.", "checks of the proposed structures with the learned potential PET-MAD and D3(BJ) (163 atoms): 40 s on 8 vCPUs (AMD EPYC).", "rev-vdW-DF2 single point in VASP, after a rough start in RPBE, 5 runs (159 to 163 atoms): 190 to 272 s each on 16 vCPUs (AMD EPYC, Intel Xeon).", "RPBE single point in VASP, after a rough start in RPBE, 5 runs (159 to 163 atoms): 193 to 244 s each on 16 vCPUs (AMD EPYC, Intel Xeon).", "HSE06-D3(BJ) single point in VASP, after a rough start in RPBE, 5 runs (159 to 163 atoms): 480 to 601 s each on 32 vCPUs (AMD EPYC, Intel Xeon).", "rev-vdW-DF2 single point of a molecule in VASP, after a rough start in RPBE (4 atoms): 43 s on 8 vCPUs (AMD EPYC).", "RPBE single point of a molecule in VASP, after a rough start in RPBE (4 atoms): 26 s on 8 vCPUs (AMD EPYC).", "HSE06-D3(BJ) single point of a molecule in VASP, after a rough start in RPBE (4 atoms): 36 s on 8 vCPUs (AMD EPYC).", "r²SCAN+rVV10 force constants by finite differences in VASP, 4 runs (159 to 163 atoms): 8,003 to 10,306 s each on 32 vCPUs (AMD EPYC).", "r²SCAN+rVV10 force constants by finite differences in VASP (4 atoms): 555 s on 8 vCPUs (AMD EPYC)."]}